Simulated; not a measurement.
{"formula": "Lu2Mo3O12", "space_group": "P-42_1m", "property": "electric field gradients and quadrupole couplings", "method": {"name": "r²SCAN", "program": "dft", "known_error": "In our tests on 74 crystals, 83 quadrupole couplings of various elements lay typically 10% from the measured ones, and within 25% four times in five, though small ones can be far off."}, "notes": ["The gradients are for atoms at rest. Vzz is the tensor's principal value of largest size. A coupling is the size of eQVzz/h, for the isotope's tabulated quadrupole moment Q (Stone, IAEA, INDC(NDS)-0833, 2021). A site's number counts its element's sites in the structure's order.", "Spin–orbit coupling is left out, which can move the gradients at and beside Lu. In our tests it moved some heavy elements' by next to nothing, and Bi's in Bi₂Se₃ by over half.", "The remaining notes are on the crystal's structure and ground state.", "In a wide-gap oxide of Ti, V, Nb, Ta, Mo or W, the gap in r²SCAN is typically 0 to 15% below the measured edge of absorption, by our tests."], "caution": "Some of these results are doubtful; see the notes after them.", "values": {"sites": {"Lu": {"Vzz_1e21_V_per_m2": -13.0, "asymmetry": 0.07, "isotope": "175Lu", "quadrupole_coupling_size_MHz": 1094, "highest_NQR_line_MHz": 234}, "Mo1": {"Vzz_1e21_V_per_m2": -1.73, "asymmetry": 0.0, "isotope": "95Mo", "quadrupole_coupling_size_MHz": 0.921, "highest_NQR_line_MHz": 0.276}, "Mo2": {"Vzz_1e21_V_per_m2": 2.22, "asymmetry": 0.31, "isotope": "95Mo", "quadrupole_coupling_size_MHz": 1.18, "highest_NQR_line_MHz": 0.347}, "O1": {"Vzz_1e21_V_per_m2": 2.42, "asymmetry": 0.22, "Vzz_axis": "along c (towards a neighbouring Mo)", "isotope": "17O", "quadrupole_coupling_size_MHz": 1.5, "highest_NQR_line_MHz": 0.445}, "O2": {"Vzz_1e21_V_per_m2": -3.37, "asymmetry": 0.89, "Vzz_axis": "at 84° to its shortest bond (to Mo)", "isotope": "17O", "quadrupole_coupling_size_MHz": 2.09, "highest_NQR_line_MHz": 0.562}, "O3": {"Vzz_1e21_V_per_m2": 2.63, "asymmetry": 0.5, "Vzz_axis": "towards a neighbouring Mo", "isotope": "17O", "quadrupole_coupling_size_MHz": 1.63, "highest_NQR_line_MHz": 0.468}, "O4": {"Vzz_1e21_V_per_m2": 2.78, "asymmetry": 0.18, "Vzz_axis": "towards a neighbouring Mo", "isotope": "17O", "quadrupole_coupling_size_MHz": 1.72, "highest_NQR_line_MHz": 0.513}}}, "structure": {"cell": {"a": 7.267, "c": 10.44}, "sites": [["Lu", "4e", 0.1851, 0.6851, 0.2613], ["Mo", "2a", 0, 0, 0], ["Mo", "4e", 0.2058, 0.7058, 0.6443], ["O", "4e", 0.1932, 0.6932, 0.4768], ["O", "4e", 0.3746, 0.8746, 0.691], ["O", "8f", 0.0082, 0.2244, 0.7046], ["O", "8f", 0.0404, 0.8069, 0.098]], "relaxed_in": "r²SCAN", "starting_structure": "a guess, made by putting other elements into another crystal's structure, and relaxing or resizing it with learned potentials"}, "ground_state": {"method": "r²SCAN", "program": "dft", "energy_above_hull_meV_per_atom": 13, "magnetic_order": "none"}, "notes_on_the_results": {"notes": ["By Löwdin's projections, O2's p orbital along the axis of Vzz holds 1.68 electrons, and the two across it 1.60 each on average; O3's p orbital along the axis of Vzz holds 1.53 electrons, and the two across it 1.64 each on average; O4's p orbital along the axis of Vzz holds 1.54 electrons, and the two across it 1.65 each on average. These counts move charge from anions to cations, so they compare only between sites with like neighbours, and to about 0.03 electron. In our tests an imbalance of under 0.2 electron followed the gradient poorly.", "Where the asymmetry is near 1, Vzz's sign and axis say little.", "The remaining notes are on the crystal's structure and ground state.", "The crystal lies 13 meV per atom above another structure of this formula, one from the Materials Project in space group Pbcn."]}, "run_times": {"this_property": ["r²SCAN single point with electric field gradients (34 atoms, 72 k-points): 25 s on 16 vCPUs (AMD EPYC).", "r²SCAN single point (34 atoms, 72 k-points): 32 s on 16 vCPUs (AMD EPYC).", "Together these used 15 vCPU-minutes."]}}